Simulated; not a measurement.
{"formula": "YPSe3S", "space_group": "P-1", "property": "electric field gradients and quadrupole couplings", "method": {"name": "r²SCAN+rVV10", "program": "dft", "known_error": "In our tests on 74 crystals, 83 quadrupole couplings of various elements lay typically 10% from the measured ones, and within 25% four times in five, though small ones can be far off."}, "notes": ["The gradients are for atoms at rest. Vzz is the tensor's principal value of largest size. A coupling is the size of eQVzz/h, for the isotope's tabulated quadrupole moment Q (Stone, IAEA, INDC(NDS)-0833, 2021). A site's number counts its element's sites in the structure's order.", "The remaining notes are on the crystal's structure and ground state.", "The gap in r²SCAN+rVV10 is typically 20 to 30% too narrow, by our tests."], "caution": "Some of these results are doubtful; see the notes after them.", "values": {"sites": {"Y": {"Vzz_1e21_V_per_m2": -4.1, "asymmetry": 0.9}, "P": {"Vzz_1e21_V_per_m2": -1.67, "asymmetry": 0.4}, "Se1": {"Vzz_1e21_V_per_m2": 41.3, "asymmetry": 0.05}, "Se2": {"Vzz_1e21_V_per_m2": 41.9, "asymmetry": 0.1}, "Se3": {"Vzz_1e21_V_per_m2": 46.3, "asymmetry": 0.17}, "S": {"Vzz_1e21_V_per_m2": 17.5, "asymmetry": 0.1, "Vzz_axis": "towards a neighbouring P", "isotope": "33S", "quadrupole_coupling_size_MHz": 29.4, "highest_NQR_line_MHz": 14.7}}}, "structure": {"cell": {"a": 6.588, "b": 6.67, "c": 7.165, "alpha": 87.01, "beta": 87.03, "gamma": 85.32}, "sites": [["Y", "2i", 0.2052, 0.2227, 0.0638], ["P", "2i", 0.3025, 0.754, 0.7974], ["Se", "2i", 0.0904, 0.0224, 0.736], ["Se", "2i", 0.3792, 0.7657, 0.0959], ["Se", "2i", 0.4275, 0.2619, 0.3874], ["S", "2i", 0.1156, 0.5235, 0.7722]], "relaxed_in": "r²SCAN+rVV10", "starting_structure": "a calculated one from the Open Quantum Materials Database"}, "ground_state": {"method": "r²SCAN+rVV10", "program": "dft", "energy_above_hull_meV_per_atom": 11, "magnetic_order": "none"}, "notes_on_the_results": {"notes": ["By Löwdin's projections, S's p orbital along the axis of Vzz holds 1.19 electrons, and the two across it 1.70 each on average. These counts move charge from anions to cations, so they compare only between sites with like neighbours, and to about 0.03 electron. In our tests such counts followed large changes of a gradient, but not always those of about 10%.", "Where the asymmetry is near 1, Vzz's sign and axis say little.", "The remaining notes are on the crystal's structure and ground state.", "Another structure of this formula, one from OQMD in space group P-1 too but with its atoms arranged differently, lies 9 meV per atom below the crystal."]}, "run_times": {"this_property": ["r²SCAN+rVV10 single point with electric field gradients (12 atoms, 144 k-points): 14 s on 16 vCPUs (AMD EPYC).", "r²SCAN+rVV10 single point (12 atoms, 144 k-points): 19 s on 16 vCPUs (AMD EPYC).", "Together these used 8.8 vCPU-minutes."]}}